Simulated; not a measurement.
{"material": "amorphous SiO₂/largely crystalline HfO₂ with an oxide layer of 50% B and 50% Ba, at 10.9×10¹⁴ cations/cm²", "family": "thinner and thicker dipole layers between amorphous silica and largely crystalline hafnia", "design": {"dopant": "B", "codopant": "Ba", "share": 50, "cations": 12}, "added_cations_1e14_per_cm2": {"B": 5.44, "Ba": 5.44}, "method": "Learned potentials made this structure. NEP89 quenched the two films, and PET-MAD relaxed them, and then, with every mass set to 25 u, melted the middle of the stack at 5000 K, held it at 3200 K for 4.5 ps, cooled it to 1400 K in 9 ps and then to 100 K, and relaxed it. r²SCAN at 500 eV (PAW, Γ point, dipole correction) then relaxed it for up to 12 steps, towards 0.12 eV/Å. Atoms tagged 0 stayed where the potentials put them, and those tagged 2 moved as one body. The undoped stacks' and crystalline oxides' values were calculated beforehand in the DFT code, with the same PAW files. A threshold shift is the vacuum step of a blank, which is the same stack with a layer of HfO₂, less this stack's. The blank's layer has as many cations as this one. What HSE06 adds to the blank is taken from a blank with eight. No cell was tested for whether bonds still join the silica to the hafnia.", "check_against_measurements": "At this dose the method failed its check. With La, Al and Y, mean shifts from the blank were 0.37 V off, where predicting no shift gives 0.29, though the three came out in the measured order. From the stack with no layer, which wasn't the check's zero, they were 0.20 V off. The measured values were interpolated or scaled from other doses, and the other elements and quantities are unchecked at this one. No measured shift was compared for B. No measured shift was compared for Ba.", "limits": "There is no silicon channel, gate metal or fixed charge, and the layer was put at the interface by hand. The potentials have no explicit long-range electrostatics. PET-MAD's energies favour large dipoles more than r²SCAN's do, so it probably exaggerates differences between layers. The slab's free faces can set its gap. The melt's height is fixed by an assumed volume for each oxide, which the added thickness mostly repeats.", "note": "This is one small glass. Its step scatters from glass to glass by 0.6 to 1.2 V, depending on the layer, so only the mean of many is a prediction. A state's shares are as the DFT code divides it among the atoms, and another division would give other shares.", "zero_of_the_shifts": "The blank only adds HfO₂ to HfO₂, which should shift nothing, yet its vacuum step lies 0.41 ± 0.05 V from that of the stack with no layer, for an unknown cause. So the zero of these shifts is unsure by about that much, and those from the blank were mostly more negative than the measured ones.", "threshold_shift_of_all_cells_V": {"mean": -1.171, "standard_error": 0.091, "cells": 126, "mean_from_the_stack_with_no_layer": -0.758}, "r2SCAN": {"vacuum_step_hafnia_less_silica_eV": -1.481, "slab_gap_eV": 3.509, "highest_filled_state_shares": {"O": 0.95, "Si": 0.04, "Hf": 0.0, "Ba": 0.01, "B": 0.0}, "lowest_empty_state_shares": {"O": 0.46, "Si": 0.01, "Hf": 0.28, "Ba": 0.24, "B": 0.01}, "threshold_shift_V": -0.068, "largest_force_left_eV_per_angstrom": 0.116, "dopants": {"B": {"effective_coordination_number": 2.76, "oxygen_bond_angstrom": 1.353, "share_of_its_oxygens_on_Si": 0.0, "share_of_its_oxygens_on_Hf": 0.6}, "Ba": {"effective_coordination_number": 4.97, "oxygen_bond_angstrom": 2.687, "share_of_its_oxygens_on_Si": 0.43, "share_of_its_oxygens_on_Hf": 0.3}}, "Si_O_Si_bridges": 45, "oxygens_on_one_Si": 6, "O_O_bonds": 0}, "structure_from_the_learned_potentials": {"cell_angstrom": [10.5, 10.5, 31.0], "elements": "O Si O Si O O O Si O O Si Si O O Si Si O Si O Si O O O O O O Si O O Si Si O Si O O O O O O O O O Si O Si Si Si Si O O O O O O O O Si Si O O O O Si Si O O Si O O O O Si O O Hf O Hf O O O O O O O Hf Hf O Hf O O O O O O O O O O O Hf O Hf O O O Hf Hf O Hf O Hf O O O O Hf O O O O O Hf Hf Hf O Hf O Hf O O O O O Hf Hf O Hf Hf Hf O Hf O Hf O Ba O O B B O B O B B O O O Ba O O Ba O O O Ba O B O Ba O Ba", "tags": "100110101110011100010110001110011100100000011001011110001000101100111110121121111111111222122111222222212111222122212121222111112221211222211122111111111111111111111111111", "positions_angstrom": [[7.558, 9.864, 12.978], [8.084, 5.656, 6.823], [2.458, 1.23, 8.02], [1.733, 0.567, 12.33], [6.457, 1.667, 12.31], [4.621, 7.228, 5.728], [2.419, 3.054, 10.073], [8.967, 0.831, 7.408], [4.035, 6.194, 10.204], [6.247, 8.533, 11.077], [2.886, 3.307, 11.575], [7.81, 8.662, 7.025], [7.625, 8.585, 8.658], [8.173, 6.486, 10.897], [2.979, 6.304, 11.445], [6.796, 9.409, 9.811], [8.011, 5.58, 8.452], [2.859, 3.557, 5.99], [8.404, 7.239, 6.496], [7.721, 6.075, 14.349], [5.014, 1.647, 7.466], [6.501, 5.397, 15.111], [9.055, 1.545, 12.334], [6.356, 9.006, 6.393], [0.539, 3.223, 8.188], [4.599, 8.04, 8.192], [5.91, 2.814, 11.314], [9.272, 4.44, 10.604], [3.56, 7.197, 12.644], [5.016, 5.669, 6.142], [3.93, 6.607, 8.618], [7.554, 0.19, 10.479], [1.216, 7.418, 9.408], [2.502, 4.834, 12.002], [9.648, 1.973, 6.459], [4.716, 5.544, 7.72], [1.074, 0.555, 10.846], [10.43, 6.488, 9.176], [6.643, 5.344, 6.058], [5.637, 10.237, 8.981], [2.336, 6.854, 8.376], [2.965, 3.714, 7.602], [6.07, 1.26, 8.613], [6.709, 4.211, 11.42], [3.544, 8.705, 13.331], [10.417, 3.417, 6.669], [4.815, 8.59, 6.662], [7.775, 0.704, 12.013], [9.85, 0.458, 8.702], [9.653, 9.301, 11.031], [7.2, 7.327, 13.359], [2.178, 2.187, 12.517], [1.655, 7.089, 10.952], [3.967, 4.629, 5.395], [7.546, 1.38, 7.966], [0.984, 8.976, 9.267], [6.511, 8.632, 12.692], [3.644, 0.997, 6.877], [3.87, 9.921, 6.447], [9.304, 4.615, 6.438], [4.44, 3.163, 11.822], [1.226, 3.705, 5.687], [9.059, 5.82, 9.658], [8.078, 4.999, 11.613], [8.76, 9.914, 6.62], [3.258, 1.998, 5.631], [0.018, 10.104, 9.973], [2.928, 9.917, 12.399], [5.879, 2.347, 9.786], [9.005, 6.573, 15.162], [0.879, 0.367, 13.671], [2.073, 2.758, 8.554], [6.644, 10.41, 17.199], [3.243, 9.099, 23.783], [8.556, 3.744, 20.325], [6.741, 7.822, 20.086], [1.491, 7.985, 24.068], [1.472, 7.697, 21.974], [10.375, 10.149, 19.983], [4.869, 2.464, 21.758], [8.459, 10.472, 21.635], [8.558, 7.719, 21.929], [8.462, 5.194, 21.764], [8.346, 9.033, 18.209], [3.194, 1.065, 21.375], [3.281, 6.188, 21.473], [4.909, 8.958, 17.975], [10.242, 0.072, 25.171], [8.49, 4.169, 25.597], [4.989, 4.169, 25.605], [1.525, 2.471, 21.869], [8.493, 1.364, 25.546], [1.493, 9.423, 25.595], [4.939, 7.704, 21.909], [8.702, 1.684, 15.679], [3.276, 4.578, 20.008], [10.24, 9.099, 23.782], [8.49, 9.421, 25.597], [4.991, 6.612, 25.548], [3.242, 5.319, 25.173], [10.238, 1.322, 23.587], [3.243, 0.068, 25.174], [1.488, 6.613, 25.54], [10.31, 7.651, 19.919], [1.487, 1.365, 25.544], [10.271, 1.095, 21.477], [10.227, 6.321, 21.498], [8.513, 2.466, 21.969], [6.741, 0.07, 25.173], [3.244, 3.849, 23.782], [8.489, 2.734, 24.071], [10.138, 2.471, 19.992], [6.737, 3.85, 23.784], [3.243, 1.322, 23.591], [4.992, 9.42, 25.6], [1.324, 3.783, 20.103], [6.736, 6.573, 23.591], [3.2, 7.549, 19.972], [6.739, 9.101, 23.781], [1.536, 10.424, 21.852], [10.241, 6.572, 23.587], [8.49, 7.985, 24.071], [6.74, 5.318, 25.175], [1.505, 8.963, 20.433], [5.096, 5.196, 21.645], [8.621, 8.97, 20.249], [8.067, 4.348, 18.017], [4.884, 8.872, 20.079], [1.494, 4.171, 25.597], [3.242, 6.572, 23.59], [4.994, 1.363, 25.55], [6.886, 2.556, 20.012], [8.492, 6.61, 25.541], [6.748, 6.439, 21.522], [5.135, 3.776, 20.121], [10.242, 3.847, 23.782], [4.991, 7.982, 24.072], [1.493, 2.734, 24.07], [10.242, 5.319, 25.17], [2.555, 4.739, 16.107], [6.751, 1.099, 21.402], [5.608, 4.62, 17.979], [4.99, 2.732, 24.074], [6.74, 1.324, 23.59], [9.999, 8.551, 13.359], [3.127, 10.073, 19.897], [4.605, 2.196, 18.82], [2.213, 3.931, 17.102], [9.182, 0.516, 15.78], [6.927, 10.3, 19.579], [6.866, 4.771, 18.443], [1.268, 4.207, 18.05], [5.259, 10.036, 17.173], [3.3, 2.248, 18.511], [4.486, 0.279, 16.392], [6.856, 5.111, 19.839], [8.431, 5.026, 13.192], [10.251, 2.97, 13.738], [1.458, 5.206, 21.632], [5.055, 10.437, 21.434], [6.116, 2.497, 16.4], [9.804, 9.926, 15.849], [5.147, 8.97, 13.495], [2.81, 8.534, 14.738], [9.919, 6.206, 17.488], [2.873, 2.632, 17.238], [7.329, 9.904, 18.281], [10.139, 5.013, 19.896], [2.025, 0.019, 16.104], [2.412, 2.023, 19.546], [4.383, 6.486, 16.108]]}, "structure_after_r2SCAN": {"cell_angstrom": [10.5, 10.5, 31.0], "elements": "O Si O Si O O O Si O O Si Si O O Si Si O Si O Si O O O O O O Si O O Si Si O Si O O O O O O O O O Si O Si Si Si Si O O O O O O O O Si Si O O O O Si Si O O Si O O O O Si O O Hf O Hf O O O O O O O Hf Hf O Hf O O O O O O O O O O O Hf O Hf O O O Hf Hf O Hf O Hf O O O O Hf O O O O O Hf Hf Hf O Hf O Hf O O O O O Hf Hf O Hf Hf Hf O Hf O Hf O Ba O O B B O B O B B O O O Ba O O Ba O O O Ba O B O Ba O Ba", "tags": "100110101110011100010110001110011100100000011001011110001000101100111110121121111111111222122111222222212111222122212121222111112221211222211122111111111111111111111111111", "positions_angstrom": [[7.561, 9.918, 12.954], [8.084, 5.656, 6.823], [2.458, 1.23, 8.02], [1.772, 0.599, 12.257], [6.54, 1.744, 12.29], [4.621, 7.228, 5.728], [2.468, 3.092, 10.055], [8.967, 0.831, 7.408], [4.04, 6.205, 10.203], [6.24, 8.56, 11.068], [2.934, 3.342, 11.557], [7.81, 8.662, 7.025], [7.625, 8.585, 8.658], [8.193, 6.515, 10.87], [2.991, 6.332, 11.444], [6.8, 9.419, 9.801], [8.011, 5.58, 8.452], [2.859, 3.557, 5.99], [8.404, 7.239, 6.496], [7.729, 6.113, 14.258], [5.014, 1.647, 7.466], [6.51, 5.413, 14.989], [9.123, 1.555, 12.24], [6.356, 9.006, 6.393], [0.539, 3.223, 8.188], [4.599, 8.04, 8.192], [5.938, 2.855, 11.29], [9.275, 4.443, 10.583], [3.567, 7.242, 12.635], [5.016, 5.669, 6.142], [3.93, 6.607, 8.618], [7.551, 0.208, 10.454], [1.217, 7.42, 9.406], [2.525, 4.858, 12.0], [9.648, 1.973, 6.459], [4.716, 5.544, 7.72], [1.11, 0.592, 10.779], [10.43, 6.488, 9.176], [6.643, 5.344, 6.058], [5.637, 10.237, 8.981], [2.336, 6.854, 8.376], [2.965, 3.714, 7.602], [6.07, 1.26, 8.613], [6.698, 4.273, 11.35], [3.548, 8.768, 13.286], [10.417, 3.417, 6.669], [4.815, 8.59, 6.662], [7.822, 0.734, 11.971], [9.85, 0.458, 8.702], [9.661, 9.35, 11.021], [7.197, 7.368, 13.302], [2.221, 2.208, 12.47], [1.655, 7.096, 10.95], [3.967, 4.629, 5.395], [7.546, 1.38, 7.966], [0.984, 8.976, 9.267], [6.516, 8.686, 12.673], [3.644, 0.997, 6.877], [3.87, 9.921, 6.447], [9.304, 4.615, 6.438], [4.482, 3.198, 11.848], [1.226, 3.705, 5.687], [9.065, 5.823, 9.643], [8.078, 5.028, 11.569], [8.76, 9.914, 6.62], [3.258, 1.998, 5.631], [0.036, 10.126, 9.956], [2.972, 9.956, 12.307], [5.863, 2.35, 9.779], [9.014, 6.641, 15.036], [0.91, 0.408, 13.587], [2.073, 2.758, 8.554], [6.632, 10.628, 16.891], [3.236, 9.291, 23.463], [8.559, 3.946, 20.007], [6.725, 8.031, 19.773], [1.483, 8.177, 23.749], [1.47, 7.891, 21.66], [10.366, 10.356, 19.677], [4.858, 2.655, 21.45], [8.444, 10.668, 21.321], [8.551, 7.919, 21.604], [8.455, 5.39, 21.458], [8.318, 9.241, 17.906], [3.194, 1.264, 21.058], [3.281, 6.385, 21.155], [4.9, 9.174, 17.659], [10.234, 0.264, 24.852], [8.483, 4.361, 25.278], [4.982, 4.361, 25.285], [1.521, 2.665, 21.556], [8.485, 1.556, 25.227], [1.486, 9.615, 25.275], [4.917, 7.9, 21.582], [8.76, 1.819, 15.463], [3.277, 4.785, 19.711], [10.233, 9.291, 23.462], [8.482, 9.613, 25.278], [4.983, 6.804, 25.228], [3.235, 5.511, 24.854], [10.231, 1.514, 23.267], [3.236, 0.26, 24.854], [1.481, 6.805, 25.22], [10.311, 7.858, 19.608], [1.48, 1.557, 25.224], [10.257, 1.298, 21.159], [10.224, 6.52, 21.19], [8.517, 2.658, 21.648], [6.734, 0.262, 24.854], [3.236, 4.041, 23.463], [8.482, 2.926, 23.752], [10.14, 2.668, 19.68], [6.73, 4.042, 23.464], [3.235, 1.514, 23.272], [4.984, 9.612, 25.281], [1.33, 3.975, 19.822], [6.728, 6.765, 23.272], [3.183, 7.742, 19.639], [6.731, 9.293, 23.462], [1.534, 10.625, 21.541], [10.233, 6.764, 23.267], [8.482, 8.177, 23.751], [6.732, 5.51, 24.856], [1.494, 9.171, 20.14], [5.102, 5.392, 21.338], [8.611, 9.178, 19.934], [8.091, 4.509, 17.746], [4.87, 9.08, 19.76], [1.486, 4.363, 25.277], [3.235, 6.764, 23.27], [4.987, 1.555, 25.23], [6.878, 2.767, 19.723], [8.485, 6.802, 25.222], [6.745, 6.637, 21.2], [5.14, 3.983, 19.808], [10.235, 4.039, 23.462], [4.984, 8.174, 23.753], [1.485, 2.926, 23.75], [10.235, 5.511, 24.851], [2.521, 4.965, 15.821], [6.74, 1.299, 21.086], [5.623, 4.781, 17.689], [4.983, 2.924, 23.754], [6.732, 1.516, 23.27], [10.031, 8.594, 13.325], [3.109, 10.276, 19.577], [4.614, 2.384, 18.526], [2.228, 4.133, 16.808], [9.21, 0.641, 15.589], [6.906, 10.521, 19.269], [6.886, 4.948, 18.141], [1.293, 4.386, 17.78], [5.255, 10.253, 16.85], [3.315, 2.456, 18.207], [4.48, 0.488, 16.067], [6.862, 5.331, 19.525], [8.43, 5.034, 13.141], [10.317, 3.056, 13.579], [1.46, 5.407, 21.338], [5.044, 10.63, 21.118], [6.1, 2.704, 16.025], [9.813, 10.044, 15.682], [5.153, 9.007, 13.487], [2.784, 8.634, 14.679], [10.048, 6.367, 17.268], [2.911, 2.854, 16.929], [7.308, 10.119, 17.973], [10.15, 5.206, 19.611], [2.027, 0.208, 15.969], [2.415, 2.226, 19.229], [4.432, 6.661, 15.919]]}, "run_times": ["melt and quench of 2 cells with the learned potential PET-MAD, 64 runs (171 atoms): 2,115 to 7,243 s each on 4 vCPUs (AMD EPYC, Intel Xeon).", "r²SCAN relaxation, 126 runs (171 atoms): 145 to 894 s each on 16 vCPUs (AMD EPYC, Intel Xeon).", "HSE06 single point, 4 runs (171 atoms): 556 to 896 s each on 16 vCPUs (AMD EPYC, Intel Xeon)."]}